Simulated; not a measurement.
{"series": "the step X• + H₂ → X–H + H (X is the site's own atom), at the dangling bonds in a stack of SiO₂ on the polar faces of 4H-SiC (model 3)", "what_changes": "the site", "about": "These values are gathered from the members' own records, and the series may have further members that aren't given here. A pair of members is compared in the methods that have both. The methods disagree on it if two put it in opposite orders, each by more than any stated margin, and it's otherwise too close to tell if one is within that margin. Signs are counted likewise. A percentage is null where the mean size is within the margin. Agreement between methods doesn't show that they're right.", "quantities": [{"quantity": "the barrier from the start, in eV", "methods_and_checks": ["Plane-wave PAW DFT, with waves that fade out about a cutoff of 510 eV and end at 561, the one k-point (¼, ¼, ¼) and 0.01 eV of Gaussian smearing. A learned potential proposed each route, and r²SCAN and HSE06 each relaxed its ends and its elastic band, unless a member's note says otherwise. The other hybrids are single points on HSE06's path, and the other functionals on r²SCAN's. Each member has its own lowest route, so the partner atoms can differ, as well as what the series changes. A route has a start and an end. Each is this route's own local minimum, with the reactants or the products side by side, and their lowest form can lie well under it. A site alone was relaxed once from the clean stack's structure, with no search for lower forms. Against 10 measured activation energies of H₂'s reaction with dangling bonds and of the H's loss, with zero-point terms, HSE06 was 0.35 eV off on average (16% of their size). That missed our marks, but beat predicting no change between like cases. The others' mean misses were: HISS 0.36 eV (17%), r²SCAN 0.39 eV (18%). At the Si and Ge of a channel, its barriers counted from H₂ in the gas were on average 0.33 eV too low (21%), and its energies to free an H atom 0.48 eV too high (18%). Some of the measured barriers count from H₂ dissolved in the oxide, which could move that first error by 0.1 eV (6%) either way. Those are all in Si, SiGe, SiC or SiO₂, and no other material's, passivant's or step's energy was checked."], "members": [{"member": "a dangling bond on C, backed by three Si (a C adatom on the hollow site), at H182, 0.5 Å into the amorphous SiO₂ from interface 1, the Si face, (0001), of 4H-SiC under SiO₂", "note": "In r²SCAN another route's start, with the reactants placed otherwise, lies 0.31 eV under this one's, so the barrier from there is that much higher. In r²SCAN another route's end, with the products placed otherwise, lies 2.28 eV under this one's, so the barrier from there is that much higher.", "HSE06": 0.08, "HISS": 0.19, "LC-ωPBE": 0.19, "r²SCAN": 0.08, "r²SCAN+rVV10": 0.08, "RPBE": 0.0}, {"member": "a dangling bond on C, backed by three Si, at H185, 0.8 Å into the 4H-SiC from interface 2, the C face, (000-1), of 4H-SiC under SiO₂", "HSE06": 0.2, "HISS": 0.3, "LC-ωPBE": 0.27, "r²SCAN": 0.21, "r²SCAN+rVV10": 0.2, "RPBE": 0.17}, {"member": "a dangling bond on C, backed by three Si, at H186, 0.8 Å into the 4H-SiC from interface 2, the C face, (000-1), of 4H-SiC under SiO₂", "HSE06": 0.06, "HISS": 0.14, "LC-ωPBE": 0.12, "r²SCAN": 0.07, "r²SCAN+rVV10": 0.06, "RPBE": 0.03}, {"member": "a dangling bond on C, backed by three Si, at H187, 0.7 Å into the 4H-SiC from interface 2, the C face, (000-1), of 4H-SiC under SiO₂", "HSE06": 0.29, "HISS": 0.38, "LC-ωPBE": 0.37, "r²SCAN": 0.3, "r²SCAN+rVV10": 0.29, "RPBE": 0.29}, {"member": "a dangling bond on C, backed by three Si, at H188, 0.8 Å into the 4H-SiC from interface 2, the C face, (000-1), of 4H-SiC under SiO₂", "HSE06": 0.59, "HISS": 0.68, "LC-ωPBE": 0.67, "r²SCAN": 0.62, "r²SCAN+rVV10": 0.61, "RPBE": 0.62}, {"member": "a dangling bond on C, backed by three Si, at H189, 0.7 Å into the 4H-SiC from interface 2, the C face, (000-1), of 4H-SiC under SiO₂", "HSE06": 0.28, "HISS": 0.38, "LC-ωPBE": 0.36, "r²SCAN": 0.3, "r²SCAN+rVV10": 0.3, "RPBE": 0.29}, {"member": "a dangling bond on Si, backed by three C, at H183, 0.6 Å into the 4H-SiC from interface 1, the Si face, (0001), of 4H-SiC under SiO₂", "note": "In HSE06 and r²SCAN the H that is given off ends bonded to Si176, and not as a free atom. In r²SCAN another route's start, with the reactants placed otherwise, lies 0.23 eV under this one's, so the barrier from there is that much higher.", "HSE06": 0.42, "HISS": 0.59, "LC-ωPBE": 0.65, "r²SCAN": 0.37, "r²SCAN+rVV10": 0.38, "RPBE": 0.29}], "agreement": {"margin": 0.05, "all methods": {"on_each_member's_sign": {"agree": 5, "disagree": 0, "too_close_to_tell": 2}, "on_each_pair's_order": {"agree": 16, "disagree": 0, "too_close_to_tell": 5}}, "HISS against HSE06": {"on_each_member's_sign": {"agree": 7, "disagree": 0}, "on_each_pair's_order": {"agree": 19, "disagree": 0, "too_close_to_tell": 2}, "mean_difference": 0.106, "mean_absolute_difference_as_percent_of_the_mean_size": 38.5, "mean_absolute_difference_in_changes_between_members_as_percent_of_their_mean_size": 13.6}, "LC-ωPBE against HSE06": {"on_each_member's_sign": {"agree": 7, "disagree": 0}, "on_each_pair's_order": {"agree": 18, "disagree": 0, "too_close_to_tell": 3}, "mean_difference": 0.101, "mean_absolute_difference_as_percent_of_the_mean_size": 37.0, "mean_absolute_difference_in_changes_between_members_as_percent_of_their_mean_size": 25.0}, "r²SCAN against HSE06": {"on_each_member's_sign": {"agree": 7, "disagree": 0}, "on_each_pair's_order": {"agree": 19, "disagree": 0, "too_close_to_tell": 2}, "mean_difference": 0.00429, "mean_absolute_difference_as_percent_of_the_mean_size": 6.8, "mean_absolute_difference_in_changes_between_members_as_percent_of_their_mean_size": 11.9}, "r²SCAN+rVV10 against HSE06": {"on_each_member's_sign": {"agree": 7, "disagree": 0}, "on_each_pair's_order": {"agree": 19, "disagree": 0, "too_close_to_tell": 2}, "mean_difference": 0.0, "mean_absolute_difference_as_percent_of_the_mean_size": 4.2, "mean_absolute_difference_in_changes_between_members_as_percent_of_their_mean_size": 9.3}, "RPBE against HSE06": {"on_each_member's_sign": {"agree": 5, "disagree": 0, "too_close_to_tell": 2}, "on_each_pair's_order": {"agree": 17, "disagree": 0, "too_close_to_tell": 4}, "mean_difference": -0.0329, "mean_absolute_difference_as_percent_of_the_mean_size": 16.1, "mean_absolute_difference_in_changes_between_members_as_percent_of_their_mean_size": 29.2}}}, {"quantity": "the reverse barrier, in eV", "methods_and_checks": ["Plane-wave PAW DFT, with waves that fade out about a cutoff of 510 eV and end at 561, the one k-point (¼, ¼, ¼) and 0.01 eV of Gaussian smearing. A learned potential proposed each route, and r²SCAN and HSE06 each relaxed its ends and its elastic band, unless a member's note says otherwise. The other hybrids are single points on HSE06's path, and the other functionals on r²SCAN's. Each member has its own lowest route, so the partner atoms can differ, as well as what the series changes. A route has a start and an end. Each is this route's own local minimum, with the reactants or the products side by side, and their lowest form can lie well under it. A site alone was relaxed once from the clean stack's structure, with no search for lower forms. Against 10 measured activation energies of H₂'s reaction with dangling bonds and of the H's loss, with zero-point terms, HSE06 was 0.35 eV off on average (16% of their size). That missed our marks, but beat predicting no change between like cases. The others' mean misses were: HISS 0.36 eV (17%), r²SCAN 0.39 eV (18%). At the Si and Ge of a channel, its barriers counted from H₂ in the gas were on average 0.33 eV too low (21%), and its energies to free an H atom 0.48 eV too high (18%). Some of the measured barriers count from H₂ dissolved in the oxide, which could move that first error by 0.1 eV (6%) either way. Those are all in Si, SiGe, SiC or SiO₂, and no other material's, passivant's or step's energy was checked."], "members": [{"member": "a dangling bond on C, backed by three Si (a C adatom on the hollow site), at H182, 0.5 Å into the amorphous SiO₂ from interface 1, the Si face, (0001), of 4H-SiC under SiO₂", "note": "In r²SCAN another route's start, with the reactants placed otherwise, lies 0.31 eV under this one's, so the barrier from there is that much higher. In r²SCAN another route's end, with the products placed otherwise, lies 2.28 eV under this one's, so the barrier from there is that much higher.", "HSE06": 0.44, "HISS": 0.53, "LC-ωPBE": 0.61, "r²SCAN": 0.38, "r²SCAN+rVV10": 0.39, "RPBE": 0.27}, {"member": "a dangling bond on C, backed by three Si, at H185, 0.8 Å into the 4H-SiC from interface 2, the C face, (000-1), of 4H-SiC under SiO₂", "HSE06": 0.27, "HISS": 0.37, "LC-ωPBE": 0.44, "r²SCAN": 0.18, "r²SCAN+rVV10": 0.19, "RPBE": 0.14}, {"member": "a dangling bond on C, backed by three Si, at H186, 0.8 Å into the 4H-SiC from interface 2, the C face, (000-1), of 4H-SiC under SiO₂", "HSE06": 0.25, "HISS": 0.36, "LC-ωPBE": 0.41, "r²SCAN": 0.18, "r²SCAN+rVV10": 0.18, "RPBE": 0.06}, {"member": "a dangling bond on C, backed by three Si, at H187, 0.7 Å into the 4H-SiC from interface 2, the C face, (000-1), of 4H-SiC under SiO₂", "HSE06": 0.24, "HISS": 0.34, "LC-ωPBE": 0.4, "r²SCAN": 0.17, "r²SCAN+rVV10": 0.18, "RPBE": 0.09}, {"member": "a dangling bond on C, backed by three Si, at H188, 0.8 Å into the 4H-SiC from interface 2, the C face, (000-1), of 4H-SiC under SiO₂", "HSE06": 0.55, "HISS": 0.66, "LC-ωPBE": 0.7, "r²SCAN": 0.47, "r²SCAN+rVV10": 0.48, "RPBE": 0.4}, {"member": "a dangling bond on C, backed by three Si, at H189, 0.7 Å into the 4H-SiC from interface 2, the C face, (000-1), of 4H-SiC under SiO₂", "HSE06": 0.23, "HISS": 0.34, "LC-ωPBE": 0.39, "r²SCAN": 0.15, "r²SCAN+rVV10": 0.16, "RPBE": 0.07}, {"member": "a dangling bond on Si, backed by three C, at H183, 0.6 Å into the 4H-SiC from interface 1, the Si face, (0001), of 4H-SiC under SiO₂", "note": "In HSE06 and r²SCAN the H that is given off ends bonded to Si176, and not as a free atom. In r²SCAN another route's start, with the reactants placed otherwise, lies 0.23 eV under this one's, so the barrier from there is that much higher.", "HSE06": 2.21, "HISS": 2.61, "LC-ωPBE": 2.74, "r²SCAN": 2.16, "r²SCAN+rVV10": 2.13, "RPBE": 1.85}], "agreement": {"margin": 0.05, "all methods": {"on_each_member's_sign": {"agree": 7, "disagree": 0}, "on_each_pair's_order": {"agree": 15, "disagree": 0, "too_close_to_tell": 6}}, "HISS against HSE06": {"on_each_member's_sign": {"agree": 7, "disagree": 0}, "on_each_pair's_order": {"agree": 15, "disagree": 0, "too_close_to_tell": 6}, "mean_difference": 0.146, "mean_absolute_difference_as_percent_of_the_mean_size": 24.3, "mean_absolute_difference_in_changes_between_members_as_percent_of_their_mean_size": 14.2}, "LC-ωPBE against HSE06": {"on_each_member's_sign": {"agree": 7, "disagree": 0}, "on_each_pair's_order": {"agree": 15, "disagree": 0, "too_close_to_tell": 6}, "mean_difference": 0.214, "mean_absolute_difference_as_percent_of_the_mean_size": 35.8, "mean_absolute_difference_in_changes_between_members_as_percent_of_their_mean_size": 17.3}, "r²SCAN against HSE06": {"on_each_member's_sign": {"agree": 7, "disagree": 0}, "on_each_pair's_order": {"agree": 15, "disagree": 0, "too_close_to_tell": 6}, "mean_difference": -0.0714, "mean_absolute_difference_as_percent_of_the_mean_size": 11.9, "mean_absolute_difference_in_changes_between_members_as_percent_of_their_mean_size": 2.5}, "r²SCAN+rVV10 against HSE06": {"on_each_member's_sign": {"agree": 7, "disagree": 0}, "on_each_pair's_order": {"agree": 15, "disagree": 0, "too_close_to_tell": 6}, "mean_difference": -0.0686, "mean_absolute_difference_as_percent_of_the_mean_size": 11.5, "mean_absolute_difference_in_changes_between_members_as_percent_of_their_mean_size": 1.9}, "RPBE against HSE06": {"on_each_member's_sign": {"agree": 7, "disagree": 0}, "on_each_pair's_order": {"agree": 15, "disagree": 0, "too_close_to_tell": 6}, "mean_difference": -0.187, "mean_absolute_difference_as_percent_of_the_mean_size": 31.3, "mean_absolute_difference_in_changes_between_members_as_percent_of_their_mean_size": 11.7}}}, {"quantity": "the reaction energy, in eV", "methods_and_checks": ["Plane-wave PAW DFT, with waves that fade out about a cutoff of 510 eV and end at 561, the one k-point (¼, ¼, ¼) and 0.01 eV of Gaussian smearing. A learned potential proposed each route, and r²SCAN and HSE06 each relaxed its ends and its elastic band, unless a member's note says otherwise. The other hybrids are single points on HSE06's path, and the other functionals on r²SCAN's. Each member has its own lowest route, so the partner atoms can differ, as well as what the series changes. A route has a start and an end. Each is this route's own local minimum, with the reactants or the products side by side, and their lowest form can lie well under it. A site alone was relaxed once from the clean stack's structure, with no search for lower forms. Against 10 measured activation energies of H₂'s reaction with dangling bonds and of the H's loss, with zero-point terms, HSE06 was 0.35 eV off on average (16% of their size). That missed our marks, but beat predicting no change between like cases. The others' mean misses were: HISS 0.36 eV (17%), r²SCAN 0.39 eV (18%). At the Si and Ge of a channel, its barriers counted from H₂ in the gas were on average 0.33 eV too low (21%), and its energies to free an H atom 0.48 eV too high (18%). Some of the measured barriers count from H₂ dissolved in the oxide, which could move that first error by 0.1 eV (6%) either way. Those are all in Si, SiGe, SiC or SiO₂, and no other material's, passivant's or step's energy was checked."], "members": [{"member": "a dangling bond on C, backed by three Si (a C adatom on the hollow site), at H182, 0.5 Å into the amorphous SiO₂ from interface 1, the Si face, (0001), of 4H-SiC under SiO₂", "note": "In r²SCAN another route's start, with the reactants placed otherwise, lies 0.31 eV under this one's, so the barrier from there is that much higher. In r²SCAN another route's end, with the products placed otherwise, lies 2.28 eV under this one's, so the barrier from there is that much higher.", "HSE06": -0.36, "HISS": -0.35, "LC-ωPBE": -0.42, "r²SCAN": -0.29, "r²SCAN+rVV10": -0.31, "RPBE": -0.27}, {"member": "a dangling bond on C, backed by three Si, at H185, 0.8 Å into the 4H-SiC from interface 2, the C face, (000-1), of 4H-SiC under SiO₂", "HSE06": -0.07, "HISS": -0.07, "LC-ωPBE": -0.17, "r²SCAN": 0.03, "r²SCAN+rVV10": 0.01, "RPBE": 0.03}, {"member": "a dangling bond on C, backed by three Si, at H186, 0.8 Å into the 4H-SiC from interface 2, the C face, (000-1), of 4H-SiC under SiO₂", "HSE06": -0.19, "HISS": -0.21, "LC-ωPBE": -0.29, "r²SCAN": -0.11, "r²SCAN+rVV10": -0.12, "RPBE": -0.03}, {"member": "a dangling bond on C, backed by three Si, at H187, 0.7 Å into the 4H-SiC from interface 2, the C face, (000-1), of 4H-SiC under SiO₂", "HSE06": 0.04, "HISS": 0.04, "LC-ωPBE": -0.03, "r²SCAN": 0.13, "r²SCAN+rVV10": 0.12, "RPBE": 0.2}, {"member": "a dangling bond on C, backed by three Si, at H188, 0.8 Å into the 4H-SiC from interface 2, the C face, (000-1), of 4H-SiC under SiO₂", "HSE06": 0.04, "HISS": 0.02, "LC-ωPBE": -0.04, "r²SCAN": 0.14, "r²SCAN+rVV10": 0.13, "RPBE": 0.22}, {"member": "a dangling bond on C, backed by three Si, at H189, 0.7 Å into the 4H-SiC from interface 2, the C face, (000-1), of 4H-SiC under SiO₂", "HSE06": 0.05, "HISS": 0.04, "LC-ωPBE": -0.03, "r²SCAN": 0.15, "r²SCAN+rVV10": 0.13, "RPBE": 0.22}, {"member": "a dangling bond on Si, backed by three C, at H183, 0.6 Å into the 4H-SiC from interface 1, the Si face, (0001), of 4H-SiC under SiO₂", "note": "In HSE06 and r²SCAN the H that is given off ends bonded to Si176, and not as a free atom. In r²SCAN another route's start, with the reactants placed otherwise, lies 0.23 eV under this one's, so the barrier from there is that much higher.", "HSE06": -1.79, "HISS": -2.02, "LC-ωPBE": -2.09, "r²SCAN": -1.78, "r²SCAN+rVV10": -1.75, "RPBE": -1.57}], "agreement": {"margin": 0.05, "all methods": {"on_each_member's_sign": {"agree": 2, "disagree": 0, "too_close_to_tell": 5}, "on_each_pair's_order": {"agree": 18, "disagree": 0, "too_close_to_tell": 3}}, "HISS against HSE06": {"on_each_member's_sign": {"agree": 4, "disagree": 0, "too_close_to_tell": 3}, "on_each_pair's_order": {"agree": 18, "disagree": 0, "too_close_to_tell": 3}, "mean_difference": -0.0386, "mean_absolute_difference_as_percent_of_the_mean_size": 11.4, "mean_absolute_difference_in_changes_between_members_as_percent_of_their_mean_size": 11.9}, "LC-ωPBE against HSE06": {"on_each_member's_sign": {"agree": 4, "disagree": 0, "too_close_to_tell": 3}, "on_each_pair's_order": {"agree": 18, "disagree": 0, "too_close_to_tell": 3}, "mean_difference": -0.113, "mean_absolute_difference_as_percent_of_the_mean_size": 31.1, "mean_absolute_difference_in_changes_between_members_as_percent_of_their_mean_size": 12.2}, "r²SCAN against HSE06": {"on_each_member's_sign": {"agree": 3, "disagree": 0, "too_close_to_tell": 4}, "on_each_pair's_order": {"agree": 18, "disagree": 0, "too_close_to_tell": 3}, "mean_difference": 0.0786, "mean_absolute_difference_as_percent_of_the_mean_size": 21.7, "mean_absolute_difference_in_changes_between_members_as_percent_of_their_mean_size": 5.3}, "r²SCAN+rVV10 against HSE06": {"on_each_member's_sign": {"agree": 3, "disagree": 0, "too_close_to_tell": 4}, "on_each_pair's_order": {"agree": 18, "disagree": 0, "too_close_to_tell": 3}, "mean_difference": 0.07, "mean_absolute_difference_as_percent_of_the_mean_size": 19.3, "mean_absolute_difference_in_changes_between_members_as_percent_of_their_mean_size": 3.4}, "RPBE against HSE06": {"on_each_member's_sign": {"agree": 2, "disagree": 0, "too_close_to_tell": 5}, "on_each_pair's_order": {"agree": 18, "disagree": 0, "too_close_to_tell": 3}, "mean_difference": 0.154, "mean_absolute_difference_as_percent_of_the_mean_size": 42.5, "mean_absolute_difference_in_changes_between_members_as_percent_of_their_mean_size": 8.5}}}, {"quantity": "the top's height over the separated reactants, with the site neutral, any molecule in the gas and any carrier at the band edge of 4H-SiC, in eV", "methods_and_checks": ["Plane-wave PAW DFT, with waves that fade out about a cutoff of 510 eV and end at 561, the one k-point (¼, ¼, ¼) and 0.01 eV of Gaussian smearing. A learned potential proposed each route, and r²SCAN and HSE06 each relaxed its ends and its elastic band, unless a member's note says otherwise. The other hybrids are single points on HSE06's path, and the other functionals on r²SCAN's. Each member has its own lowest route, so the partner atoms can differ, as well as what the series changes. A route has a start and an end. Each is this route's own local minimum, with the reactants or the products side by side, and their lowest form can lie well under it. A site alone was relaxed once from the clean stack's structure, with no search for lower forms. Against 10 measured activation energies of H₂'s reaction with dangling bonds and of the H's loss, with zero-point terms, HSE06 was 0.35 eV off on average (16% of their size). That missed our marks, but beat predicting no change between like cases. The others' mean misses were: HISS 0.36 eV (17%), r²SCAN 0.39 eV (18%). At the Si and Ge of a channel, its barriers counted from H₂ in the gas were on average 0.33 eV too low (21%), and its energies to free an H atom 0.48 eV too high (18%). Some of the measured barriers count from H₂ dissolved in the oxide, which could move that first error by 0.1 eV (6%) either way. Those are all in Si, SiGe, SiC or SiO₂, and no other material's, passivant's or step's energy was checked."], "members": [{"member": "a dangling bond on C, backed by three Si (a C adatom on the hollow site), at H182, 0.5 Å into the amorphous SiO₂ from interface 1, the Si face, (0001), of 4H-SiC under SiO₂", "note": "In r²SCAN another route's start, with the reactants placed otherwise, lies 0.31 eV under this one's, so the barrier from there is that much higher. In r²SCAN another route's end, with the products placed otherwise, lies 2.28 eV under this one's, so the barrier from there is that much higher.", "HSE06": 0.5, "HISS": 0.54, "LC-ωPBE": 0.62, "r²SCAN": 0.44, "r²SCAN+rVV10": 0.34, "RPBE": 0.74}, {"member": "a dangling bond on C, backed by three Si, at H185, 0.8 Å into the 4H-SiC from interface 2, the C face, (000-1), of 4H-SiC under SiO₂", "HSE06": 0.44, "HISS": 0.5, "LC-ωPBE": 0.53, "r²SCAN": 0.39, "r²SCAN+rVV10": 0.27, "RPBE": 0.69}, {"member": "a dangling bond on C, backed by three Si, at H186, 0.8 Å into the 4H-SiC from interface 2, the C face, (000-1), of 4H-SiC under SiO₂", "HSE06": 0.9, "HISS": 0.94, "LC-ωPBE": 0.98, "r²SCAN": 0.84, "r²SCAN+rVV10": 0.73, "RPBE": 1.18}, {"member": "a dangling bond on C, backed by three Si, at H187, 0.7 Å into the 4H-SiC from interface 2, the C face, (000-1), of 4H-SiC under SiO₂", "HSE06": 0.42, "HISS": 0.49, "LC-ωPBE": 0.51, "r²SCAN": 0.36, "r²SCAN+rVV10": 0.24, "RPBE": 0.64}, {"member": "a dangling bond on C, backed by three Si, at H188, 0.8 Å into the 4H-SiC from interface 2, the C face, (000-1), of 4H-SiC under SiO₂", "HSE06": 0.85, "HISS": 0.89, "LC-ωPBE": 0.93, "r²SCAN": 0.82, "r²SCAN+rVV10": 0.71, "RPBE": 1.15}, {"member": "a dangling bond on C, backed by three Si, at H189, 0.7 Å into the 4H-SiC from interface 2, the C face, (000-1), of 4H-SiC under SiO₂", "HSE06": 0.44, "HISS": 0.5, "LC-ωPBE": 0.52, "r²SCAN": 0.39, "r²SCAN+rVV10": 0.27, "RPBE": 0.66}, {"member": "a dangling bond on Si, backed by three C, at H183, 0.6 Å into the 4H-SiC from interface 1, the Si face, (0001), of 4H-SiC under SiO₂", "note": "In HSE06 and r²SCAN the H that is given off ends bonded to Si176, and not as a free atom. In r²SCAN another route's start, with the reactants placed otherwise, lies 0.23 eV under this one's, so the barrier from there is that much higher.", "HSE06": 0.69, "HISS": 0.8, "LC-ωPBE": 0.91, "r²SCAN": 0.58, "r²SCAN+rVV10": 0.48, "RPBE": 0.85}], "agreement": {"margin": 0.05, "all methods": {"on_each_member's_sign": {"agree": 7, "disagree": 0}, "on_each_pair's_order": {"agree": 13, "disagree": 0, "too_close_to_tell": 8}}, "HISS against HSE06": {"on_each_member's_sign": {"agree": 7, "disagree": 0}, "on_each_pair's_order": {"agree": 14, "disagree": 0, "too_close_to_tell": 7}, "mean_difference": 0.06, "mean_absolute_difference_as_percent_of_the_mean_size": 9.9, "mean_absolute_difference_in_changes_between_members_as_percent_of_their_mean_size": 11.6}, "LC-ωPBE against HSE06": {"on_each_member's_sign": {"agree": 7, "disagree": 0}, "on_each_pair's_order": {"agree": 16, "disagree": 0, "too_close_to_tell": 5}, "mean_difference": 0.109, "mean_absolute_difference_as_percent_of_the_mean_size": 17.9, "mean_absolute_difference_in_changes_between_members_as_percent_of_their_mean_size": 20.3}, "r²SCAN against HSE06": {"on_each_member's_sign": {"agree": 7, "disagree": 0}, "on_each_pair's_order": {"agree": 15, "disagree": 0, "too_close_to_tell": 6}, "mean_difference": -0.06, "mean_absolute_difference_as_percent_of_the_mean_size": 9.9, "mean_absolute_difference_in_changes_between_members_as_percent_of_their_mean_size": 10.8}, "r²SCAN+rVV10 against HSE06": {"on_each_member's_sign": {"agree": 7, "disagree": 0}, "on_each_pair's_order": {"agree": 17, "disagree": 0, "too_close_to_tell": 4}, "mean_difference": -0.171, "mean_absolute_difference_as_percent_of_the_mean_size": 28.3, "mean_absolute_difference_in_changes_between_members_as_percent_of_their_mean_size": 10.0}, "RPBE against HSE06": {"on_each_member's_sign": {"agree": 7, "disagree": 0}, "on_each_pair's_order": {"agree": 16, "disagree": 0, "too_close_to_tell": 5}, "mean_difference": 0.239, "mean_absolute_difference_as_percent_of_the_mean_size": 39.4, "mean_absolute_difference_in_changes_between_members_as_percent_of_their_mean_size": 22.7}}}, {"quantity": "the reaction energy between the separated reactants and products, in eV", "methods_and_checks": ["Plane-wave PAW DFT, with waves that fade out about a cutoff of 510 eV and end at 561, the one k-point (¼, ¼, ¼) and 0.01 eV of Gaussian smearing. A learned potential proposed each route, and r²SCAN and HSE06 each relaxed its ends and its elastic band, unless a member's note says otherwise. The other hybrids are single points on HSE06's path, and the other functionals on r²SCAN's. Each member has its own lowest route, so the partner atoms can differ, as well as what the series changes. A route has a start and an end. Each is this route's own local minimum, with the reactants or the products side by side, and their lowest form can lie well under it. A site alone was relaxed once from the clean stack's structure, with no search for lower forms. Against 10 measured activation energies of H₂'s reaction with dangling bonds and of the H's loss, with zero-point terms, HSE06 was 0.35 eV off on average (16% of their size). That missed our marks, but beat predicting no change between like cases. The others' mean misses were: HISS 0.36 eV (17%), r²SCAN 0.39 eV (18%). At the Si and Ge of a channel, its barriers counted from H₂ in the gas were on average 0.33 eV too low (21%), and its energies to free an H atom 0.48 eV too high (18%). Some of the measured barriers count from H₂ dissolved in the oxide, which could move that first error by 0.1 eV (6%) either way. Those are all in Si, SiGe, SiC or SiO₂, and no other material's, passivant's or step's energy was checked."], "members": [{"member": "a dangling bond on C, backed by three Si (a C adatom on the hollow site), at H182, 0.5 Å into the amorphous SiO₂ from interface 1, the Si face, (0001), of 4H-SiC under SiO₂", "note": "In r²SCAN another route's start, with the reactants placed otherwise, lies 0.31 eV under this one's, so the barrier from there is that much higher. In r²SCAN another route's end, with the products placed otherwise, lies 2.28 eV under this one's, so the barrier from there is that much higher.", "HSE06": -0.19, "HISS": -0.23, "LC-ωPBE": -0.26, "r²SCAN": 0.0, "r²SCAN+rVV10": -0.04, "RPBE": 0.06}, {"member": "a dangling bond on C, backed by three Si, at H185, 0.8 Å into the 4H-SiC from interface 2, the C face, (000-1), of 4H-SiC under SiO₂", "HSE06": 0.02, "HISS": 0.0, "LC-ωPBE": -0.06, "r²SCAN": 0.2, "r²SCAN+rVV10": 0.16, "RPBE": 0.26}, {"member": "a dangling bond on C, backed by three Si, at H186, 0.8 Å into the 4H-SiC from interface 2, the C face, (000-1), of 4H-SiC under SiO₂", "HSE06": 0.16, "HISS": 0.13, "LC-ωPBE": 0.07, "r²SCAN": 0.35, "r²SCAN+rVV10": 0.3, "RPBE": 0.44}, {"member": "a dangling bond on C, backed by three Si, at H187, 0.7 Å into the 4H-SiC from interface 2, the C face, (000-1), of 4H-SiC under SiO₂", "HSE06": 0.04, "HISS": 0.02, "LC-ωPBE": -0.04, "r²SCAN": 0.23, "r²SCAN+rVV10": 0.18, "RPBE": 0.28}, {"member": "a dangling bond on C, backed by three Si, at H188, 0.8 Å into the 4H-SiC from interface 2, the C face, (000-1), of 4H-SiC under SiO₂", "HSE06": 0.15, "HISS": 0.1, "LC-ωPBE": 0.07, "r²SCAN": 0.35, "r²SCAN+rVV10": 0.32, "RPBE": 0.46}, {"member": "a dangling bond on C, backed by three Si, at H189, 0.7 Å into the 4H-SiC from interface 2, the C face, (000-1), of 4H-SiC under SiO₂", "HSE06": 0.05, "HISS": 0.03, "LC-ωPBE": -0.03, "r²SCAN": 0.24, "r²SCAN+rVV10": 0.2, "RPBE": 0.29}, {"member": "a dangling bond on Si, backed by three C, at H183, 0.6 Å into the 4H-SiC from interface 1, the Si face, (0001), of 4H-SiC under SiO₂", "note": "In HSE06 and r²SCAN the H that is given off ends bonded to Si176, and not as a free atom. In r²SCAN another route's start, with the reactants placed otherwise, lies 0.23 eV under this one's, so the barrier from there is that much higher.", "HSE06": 0.66, "HISS": 0.59, "LC-ωPBE": 0.56, "r²SCAN": 0.77, "r²SCAN+rVV10": 0.74, "RPBE": 0.88}], "agreement": {"margin": 0.05, "all methods": {"on_each_member's_sign": {"agree": 3, "disagree": 2, "too_close_to_tell": 2}, "on_each_pair's_order": {"agree": 17, "disagree": 0, "too_close_to_tell": 4}}, "HISS against HSE06": {"on_each_member's_sign": {"agree": 4, "disagree": 0, "too_close_to_tell": 3}, "on_each_pair's_order": {"agree": 17, "disagree": 0, "too_close_to_tell": 4}, "mean_difference": -0.0357, "mean_absolute_difference_as_percent_of_the_mean_size": 19.7, "mean_absolute_difference_in_changes_between_members_as_percent_of_their_mean_size": 7.8}, "LC-ωPBE against HSE06": {"on_each_member's_sign": {"agree": 4, "disagree": 0, "too_close_to_tell": 3}, "on_each_pair's_order": {"agree": 17, "disagree": 0, "too_close_to_tell": 4}, "mean_difference": -0.0829, "mean_absolute_difference_as_percent_of_the_mean_size": 45.7, "mean_absolute_difference_in_changes_between_members_as_percent_of_their_mean_size": 3.7}, "r²SCAN against HSE06": {"on_each_member's_sign": {"agree": 3, "disagree": 0, "too_close_to_tell": 4}, "on_each_pair's_order": {"agree": 17, "disagree": 0, "too_close_to_tell": 4}, "mean_difference": 0.179, "mean_absolute_difference_as_percent_of_the_mean_size": 98.4, "mean_absolute_difference_in_changes_between_members_as_percent_of_their_mean_size": 9.9}, "r²SCAN+rVV10 against HSE06": {"on_each_member's_sign": {"agree": 3, "disagree": 0, "too_close_to_tell": 4}, "on_each_pair's_order": {"agree": 17, "disagree": 0, "too_close_to_tell": 4}, "mean_difference": 0.139, "mean_absolute_difference_as_percent_of_the_mean_size": 76.4, "mean_absolute_difference_in_changes_between_members_as_percent_of_their_mean_size": 10.2}, "RPBE against HSE06": {"on_each_member's_sign": {"agree": 3, "disagree": 1, "too_close_to_tell": 3}, "on_each_pair's_order": {"agree": 17, "disagree": 0, "too_close_to_tell": 4}, "mean_difference": 0.254, "mean_absolute_difference_as_percent_of_the_mean_size": 140.2, "mean_absolute_difference_in_changes_between_members_as_percent_of_their_mean_size": 12.2}}}]}